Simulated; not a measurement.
{"material": "amorphous Sb₂₂Te₄₀Se₃₈", "nominal_atomic_percent": {"Sb": 22.0, "Se": 38.0, "Te": 40.0}, "how_its_cells_were_made": "A learned potential (a NEP) cooled 6 melts of about 100 atoms (starting temperature 1200 K) at 0.7 K/ps, under 0.3 GPa, and another, PET-MAD, annealed them. VASP, in r²SCAN+rVV10 without spin, then relaxed each glass's atoms and volume at 0 K. The melts were cooled under a load, which was chosen to bring six trial glasses near their measured densities. So fast a quench leaves more disorder than a real glass has, and the composition may really crystallise or unmix.", "cell": "Number 3 of 6. One cell's values scatter about the glass's.", "atoms_in_the_cell": {"Sb": 22, "Se": 38, "Te": 40}, "structure": {"method": "A learned potential's quench, last relaxed in r²SCAN+rVV10 by our DFT code.", "cubic_cell_side_angstrom": 14.872, "positions_angstrom": {"Sb": [[6.97, 8.7, 0.1], [2.74, 13.62, 5.65], [0.84, 8.64, 5.06], [3.27, 8.65, 10.51], [14.02, 7.86, 10.7], [5.43, 10.74, 6.19], [6.92, 8.53, 11.05], [0.58, 4.64, 13.72], [6.6, 4.49, 5.64], [14.83, 4.54, 9.31], [11.47, 2.88, 7.96], [6.96, 4.84, 12.33], [3.08, 7.38, 14.5], [9.38, 0.57, 14.08], [8.12, 1.82, 10.45], [1.16, 1.49, 11.49], [0.96, 11.17, 8.26], [8.77, 5.57, 8.75], [5.23, 1.08, 13.51], [4.67, 7.22, 7.46], [10.47, 8.52, 11.79], [14.83, 6.91, 2.14]], "Se": [[7.38, 9.6, 4.76], [0.37, 6.07, 4.59], [7.76, 6.69, 6.58], [8.38, 10.93, 14.4], [4.05, 8.66, 5.32], [1.72, 8.84, 2.59], [5.29, 9.89, 9.38], [1.4, 11.79, 4.39], [5.67, 2.57, 11.1], [1.63, 10.66, 10.71], [9.3, 3.87, 11.68], [14.12, 11.17, 1.03], [4.84, 12.57, 4.42], [2.25, 6.07, 12.28], [3.21, 12.4, 7.92], [2.62, 1.48, 8.08], [4.91, 9.32, 13.26], [4.83, 1.14, 7.48], [7.24, 14.34, 13.01], [8.25, 2.97, 8.07], [14.49, 13.24, 9.14], [13.42, 9.42, 3.77], [14.14, 3.0, 7.38], [14.0, 7.91, 13.75], [8.53, 7.04, 13.12], [13.9, 3.12, 11.31], [5.26, 6.12, 14.82], [11.99, 6.35, 11.03], [9.71, 14.2, 1.46], [4.15, 4.88, 6.47], [2.22, 7.5, 8.43], [11.17, 5.31, 7.3], [13.66, 8.06, 7.94], [1.82, 5.29, 1.12], [2.08, 2.51, 13.69], [8.62, 10.67, 12.09], [9.11, 8.64, 9.49], [6.13, 5.98, 10.09]], "Te": [[13.19, 1.45, 14.79], [5.34, 1.96, 4.05], [5.46, 10.34, 2.02], [7.6, 12.33, 8.81], [9.27, 8.15, 2.27], [11.98, 5.11, 4.37], [11.59, 11.18, 0.46], [6.0, 14.56, 9.4], [12.72, 10.43, 10.92], [1.81, 13.15, 13.97], [2.07, 14.87, 1.75], [11.15, 5.14, 14.78], [13.82, 12.4, 5.09], [11.2, 0.1, 10.4], [0.26, 10.22, 13.77], [2.27, 1.99, 3.85], [8.66, 14.76, 5.46], [10.85, 13.41, 12.64], [7.9, 0.74, 2.93], [11.33, 9.19, 5.24], [14.28, 1.78, 4.0], [10.16, 13.33, 8.35], [13.48, 14.72, 2.24], [14.38, 14.48, 6.85], [12.08, 10.03, 8.11], [9.8, 3.5, 3.75], [8.27, 11.41, 3.21], [11.49, 8.32, 0.38], [11.06, 1.39, 5.45], [10.41, 11.84, 5.08], [8.86, 5.44, 1.58], [14.22, 14.42, 13.0], [7.3, 2.79, 0.3], [5.1, 3.79, 1.9], [4.82, 14.42, 1.35], [12.97, 4.16, 1.83], [4.72, 11.94, 14.71], [2.66, 3.58, 9.68], [3.55, 13.98, 11.93], [6.08, 6.04, 3.27]]}}, "density": {"method": "The volume that VASP's r²SCAN+rVV10 gave after the learned potential's quench.", "known_error": "It was about 4% under the measured density in 32 chalcogenide glasses and films.", "g_per_cm3": 5.44}, "thermal_conductivity": {"method": "Calculated by the harmonic theory of Allen and Feldman, in r²SCAN+rVV10 without spin, by our plane-wave PAW DFT code. That relaxed the cell's atoms again at its volume, to 0.003 eV/Å, and found its force constants by perturbation theory, at 300 eV and Γ. They were interpolated to 4×4×4 wavevectors. The long-ranged forces of the Born charges are left out in this cell, where the filled and empty levels at that k-point, which may be a defect's, lie within 0.5 eV, and the levels there are smeared by 0.05 eV. A mode's diffusivity sums its couplings to the others by the heat flux, and we gave that sum's delta function a Gaussian's standard deviation of 0.29 meV, which is four spacings of the lower half of the modes. The modes have Bose–Einstein statistics, and the structure is frozen at every temperature. Anharmonicity, the long free paths of sound waves, any electrons' heat and a film's interfaces are left out.", "known_error": "It usually reads low, and it failed its check on changes. For about 35 chalcogenide glasses and films at room temperature, it gave a median of about 0.75 of the measured value, and 0.6 to 1.15 for eight in ten. Most bulk selenides read about 0.7, as did Ge₂Sb₂Te₅, the best-measured film, while one laboratory's films and two Te-rich glasses mostly read high. It followed the changes among bulk Ge–Ga–Se glasses, but among like tellurides it did worse than assuming none. Other temperatures are unchecked, and many such glasses soften or crystallise below 600 K.", "at_300_k_w_per_m_k": 0.15, "along_x_y_and_z_at_300_k_w_per_m_k": [0.152, 0.138, 0.161], "by_temperature_w_per_m_k": {"100 K": 0.14, "150 K": 0.146, "200 K": 0.148, "250 K": 0.149, "300 K": 0.15, "400 K": 0.151, "500 K": 0.151, "600 K": 0.151}}, "run_times": ["r²SCAN+rVV10 relaxation, perturbation theory and Allen–Feldman sums in our DFT code (100 atoms): 2,861 s on 16 vCPUs (AMD EPYC)."]}